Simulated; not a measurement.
{"formula": "ZrTi2Ni3PdAs4", "space_group": "Pm", "property": "relaxed structure and formation energy", "method": {"name": "r²SCAN", "program": "dft", "known_error": "On compounds other than oxides and halides in our tests, it missed measured formation enthalpies by 0.06 eV per atom and volumes by 1.6% on average. Its competing phases and elements may have used any of our builds. Put on one zero, their energies agreed within 0.13 meV per atom in nine of ten, but about one magnetic run in fifty ended in another state."}, "notes": ["A learned potential took the relaxation's first steps, and DFT finished it. No distortion of lower symmetry was looked for, except any that an order of spins or orbitals brings, so the crystal may be unstable against one.", "The hull is built from a list of measured and predicted phases of these elements, in the same method. Most of those were relaxed by a learned potential and then loosely by DFT, which in a few left the potential's cell as it was.", "In our tests the cohesive energies of 22 transition metals missed by 0.4 eV per atom on average, and a compound carries its elements' errors in proportion.", "The states at the Fermi level are averaged over about 0.1 eV.", "A label such as Ti1 counts that element's sites, in the structure's order.", "The formation energy is relative to ω-Zr (lower in r²SCAN than its usual form), ω-Ti (lower in r²SCAN than its usual form), ferromagnetic fcc Ni, fcc Pd (ferromagnetic in r²SCAN, unlike the real metal; the moments lower that metal by about 10 meV per Pd atom) and black As (not its usual form).", "Our list of phases has no other structure of this formula, so none was compared."], "values": {"formation_energy_eV_per_atom": -0.775, "energy_above_hull_meV_per_atom": 40, "cohesive_energy_eV_per_atom": 4.83, "band_gap_eV": 0.0, "states_at_fermi_level_per_eV_per_atom": 0.19, "unenhanced_sommerfeld_coefficient_mJ_per_K2_per_mol_of_atoms": 0.44, "density_g_per_cm3": 7.37, "volume_Å3_per_atom": 15.76, "magnetic_order": "none", "dimensions_of_bonding": 3, "is_polar": true, "nearest_neighbours_Å": {"Ni–As": 2.35, "Pd–As": 2.43, "Ti–As": 2.6, "Zr–As": 2.6}, "neighbours": {"Zr": "5 As (1 at 2.60, 2 at 2.67 and 2 at 2.77 Å), 1 Pd at 2.86 Å, 5 Ni (2 at 2.92, 2 at 3.07 and 1 at 3.13 Å), 2 Ti at 3.30 and 3.46 Å and 2 Zr at 3.73 Å [1 more As at 3.69 Å]", "Ti1": "5 As (2 at 2.62, 1 at 2.64 and 2 at 2.71 Å), 5 Ni (1 at 2.73, 2 at 2.81 and 2 at 2.83 Å), 1 Pd at 3.21 Å, 2 Zr at 3.30 and 3.46 Å and 2 Ti at 3.30 Å [1 more As at 3.57 Å]", "Ti2": "5 As (2 at 2.60, 1 at 2.68 and 2 at 2.72 Å), 4 Ni (1 at 2.73, 2 at 2.77 and 1 at 2.93 Å), 2 Pd at 3.04 Å and 2 Ti at 3.30 Å [1 more As at 3.48 Å]", "Ni1": "4 As (2 at 2.35, 1 at 2.38 and 1 at 2.40 Å), 2 Ni at 2.59 Å, 3 Ti (1 at 2.73 and 2 at 2.77 Å) and 1 Zr at 3.13 Å [NiAs₄ tetrahedron, angles 100 to 114°]", "Ni2": "4 As (2 at 2.37, 1 at 2.45 and 1 at 2.81 Å), 3 Ti (2 at 2.83 and 1 at 2.93 Å), 2 Pd at 2.83 Å and 2 Zr at 2.92 Å [NiAs₄ tetrahedron, uneven bonds, angles 94 to 119°]", "Ni3": "4 As (1 at 2.36 and 3 at 2.38 Å), 2 Ni at 2.59 Å, 3 Ti (1 at 2.73 and 2 at 2.81 Å) and 2 Zr at 3.07 Å [NiAs₄ tetrahedron, angles 100 to 114°]", "Pd": "4 As (1 at 2.43, 2 at 2.49 and 1 at 2.53 Å), 2 Ni at 2.83 Å, 1 Zr at 2.86 Å and 3 Ti (2 at 3.04 and 1 at 3.21 Å) [PdAs₄ tetrahedron, angles 97 to 116°]", "As1": "3 Ni (2 at 2.37 and 1 at 2.38 Å), 1 Pd at 2.53 Å and 3 Ti (2 at 2.60 and 1 at 2.64 Å)", "As2": "3 Ni (2 at 2.38 and 1 at 2.40 Å), 1 Pd at 2.43 Å, 1 Zr at 2.60 Å and 2 Ti at 2.72 Å", "As3": "4 Ni (2 at 2.35, 1 at 2.38 and 1 at 2.45 Å), 2 Zr at 2.67 Å and 2 Ti at 2.71 Å", "As4": "2 Ni at 2.36 and 2.81 Å, 2 Pd at 2.49 Å, 3 Ti (2 at 2.62 and 1 at 2.68 Å) and 2 Zr at 2.77 Å"}, "shortest_distances_of_other_pairs_Å": {"Pd–Pd": 3.73}, "lowest_mixture_of_other_formulas": [{"formula": "Ti3Ni4As4", "space_group": "Pm", "share_of_atoms": 0.667, "formation_energy_eV_per_atom": -0.76, "structure_is_from": "OQMD"}, {"formula": "Zr3Pd4As4", "space_group": "Pm", "share_of_atoms": 0.242, "formation_energy_eV_per_atom": -0.934, "structure_is_from": "OQMD"}, {"formula": "Zr2Ni3As3", "space_group": "Pnma", "share_of_atoms": 0.073, "formation_energy_eV_per_atom": -0.861, "structure_is_from": "OQMD"}, {"formula": "Zr2NiAs2", "space_group": "P6_3/mmc", "share_of_atoms": 0.014, "formation_energy_eV_per_atom": -1.142, "structure_is_from": "the Materials Project"}, {"formula": "ZrPd3", "space_group": "P6_3/mmc", "share_of_atoms": 0.004, "formation_energy_eV_per_atom": -0.847, "structure_is_from": "the Materials Project"}], "energy_above_that_mixture_meV_per_atom": 40}, "structure": {"cell": {"a": 6.484, "b": 3.726, "c": 7.178, "beta": 90.2}, "sites": [["Zr", "1a", 0, 0, 0], ["Ti", "1a", 0.488, 0, 0.1335], ["Ti", "1b", 0.5517, 0.5, 0.5094], ["Ni", "1a", 0.4026, 0, 0.7612], ["Ni", "1b", 0.1923, 0.5, 0.2605], ["Ni", "1b", 0.6469, 0.5, 0.8795], ["Pd", "1a", 0.8966, 0, 0.3877], ["As", "1a", 0.281, 0, 0.4487], ["As", "1a", 0.7668, 0, 0.7052], ["As", "1b", 0.2848, 0.5, 0.9295], ["As", "1b", 0.765, 0.5, 0.1903]], "relaxed_in": "r²SCAN", "before_relaxation": {"source": "a calculated one from the Open Quantum Materials Database", "space_group": "Pm", "cell": {"a": 6.441, "b": 3.752, "c": 7.267, "beta": 90.29}, "sites": [["Zr", "1a", 0, 0, 0], ["Ti", "1a", 0.487, 0, 0.1327], ["Ti", "1b", 0.5516, 0.5, 0.5054], ["Ni", "1a", 0.4028, 0, 0.7569], ["Ni", "1b", 0.1879, 0.5, 0.2589], ["Ni", "1b", 0.6524, 0.5, 0.8751], ["Pd", "1a", 0.8901, 0, 0.3853], ["As", "1a", 0.2788, 0, 0.4462], ["As", "1a", 0.7724, 0, 0.702], ["As", "1b", 0.2867, 0.5, 0.9276], ["As", "1b", 0.7641, 0.5, 0.1873]]}}, "notes_on_the_results": {"notes": ["Through its 5 As, Zr shares edges with 2 Zr, 2 Ti, 5 Ni and 1 Pd, and corners with 8 Ti, 5 Ni and 3 Pd. Through its 5 As, Ti1 shares edges with 2 Zr, 4 Ti, 5 Ni and 1 Pd, and corners with 4 Zr, 5 Ni and 3 Pd. Through its 5 As, Ti2 shares edges with 4 Ti, 4 Ni and 2 Pd, and corners with 4 Zr, 6 Ni and 2 Pd. Through its 4 As, Ni1 shares edges with 1 Zr, 3 Ti and 2 Ni, and corners with 3 Zr, 3 Ti, 6 Ni (Ni–As–Ni 105 to 128°) and 2 Pd. Through its 4 As, Ni2 shares edges with 2 Zr, 3 Ti and 2 Pd, and corners with 5 Ti and 8 Ni (Ni–As–Ni 104 to 128°). Through its 4 As, Ni3 shares edges with 2 Zr, 3 Ti and 2 Ni, and corners with 2 Zr, 3 Ti, 4 Ni (Ni–As–Ni 103 to 119°) and 4 Pd. Through its 4 As, Pd shares edges with 1 Zr, 3 Ti and 2 Ni, and corners with 3 Zr, 5 Ti, 6 Ni and 2 Pd (Pd–As–Pd 97°).", "No lower state came from starting with parallel or opposed spins.", "It has no gap, as the valence and conduction bands overlap, by at least 0.27 eV."]}, "run_times": {"relaxation_and_ground_state": ["The learned potential PET-OMat, first guess at the structure, which DFT may not use (11 atoms): 14 s on 4 vCPUs (Intel Xeon).", "r²SCAN single point, 3 runs (11 atoms): from 17 s (192 k-points, light settings) to 31 s (48 k-points, spin-polarised) on 4 vCPUs (Intel Xeon), summing to 66 s.", "r²SCAN single point, 9 runs: from 11 s (11 atoms, 192 k-points, spin-polarised, light settings) to 71 s (22 atoms, 96 k-points, spin-polarised, light settings) on 16 vCPUs, summing to 3.6 min.", "r²SCAN relaxation (11 atoms, 216 k-points, 6 steps): 27 s on 16 vCPUs (Intel Xeon).", "r²SCAN single point with band energies, 3 runs (11 atoms, 252 k-points): from 13 s (bands at 31 k-points) to 60 s (bands at 1,149 k-points) on 16 vCPUs, summing to 92 s.", "Together these used 95 vCPU-minutes."]}}